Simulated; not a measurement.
{"formula": "RuO2", "space_group": "P4_2/mnm", "property": "the optical frequencies, with the atoms that move in each", "method": {"name": "lattice dynamics at Γ, starting from the crystal as relaxed in revPBE+D3", "program": "our DFT code", "run_in": "revPBE+D3", "as_run": ["Our DFT code calculated the vibrations at Γ by perturbation theory in revPBE+D3, for the relaxed crystal."], "in_general": "The harmonic frequencies at the zone centre of the primitive cell are calculated in the ground state's own method and magnetic order, for a metal or an insulator. They leave out the longitudinal shift, anharmonicity and the rest of the zone, so they can't show that a crystal is stable. Against 15 or more crystals' measurements, r²SCAN's and HSE06's highest frequency was typically 2 or 3% off, more if soft. Our DFT code gives the force constants, or VASP the forces on displaced atoms, from which our own scripts take them. The scripts impose the crystal's symmetry and the acoustic sum rule, and find the modes."}, "notes": ["Our DFT code calculated the vibrations at Γ by perturbation theory in revPBE+D3, for the relaxed crystal."], "structure": {"cell": {"a": 4.499, "c": 3.114}, "sites": [["Ru", "2a", 0, 0, 0], ["O", "4f", 0.3055, 0.3055, 0]], "relaxed_in": "revPBE+D3", "starting_structure": "a measured one from the Crystallography Open Database"}, "values": {"lowest_optical_vibration_at_Γ_in_cm⁻¹": 170, "highest_vibration_at_Γ_without_the_longitudinal_shift_in_cm⁻¹": 700}, "notes_on_the_results": {"notes": ["Optical vibrations at Γ in cm⁻¹, each with the element that has the largest share of its kinetic energy: 170 (100% O), 184 (93% Ru), 281 (×2, 98% Ru), 416 (100% O), 421 (×2, 83% O), 495 (×2, 100% O), 541 (76% O), 581 (93% O), 609 (100% O), 628 (×2, 90% O), 700 (100% O).", "Each element's frequency in cm⁻¹, if one of its atoms moved in every primitive cell, all in step, with the other atoms held, as a root mean square over sites and directions: Ru 263 and O 508. That leaves out the forces between an atom and its own copies, the nearest 3.1 Å away, so an atom that moved alone could be far faster. The root mean square of all the frequencies at Γ, with the three acoustic ones as zero, is 442 cm⁻¹."]}, "run_times": {"this_calculation": ["Our DFT code, revPBE+D3 DFPT Γ-point phonons with their ground state (6 atoms, 1,408 k-points): 27 s on 16 vCPUs (AMD EPYC)."]}}